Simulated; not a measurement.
{"formula": "Ca5Zn4", "space_group": "C2/m", "property": "electric field gradients and quadrupole couplings", "method": {"name": "r²SCAN", "program": "dft", "known_error": "In our tests on 74 crystals, 83 quadrupole couplings of various elements lay typically 10% from the measured ones, and within 25% four times in five, though small ones can be far off."}, "notes": ["The gradients are for atoms at rest. Vzz is the tensor's principal value of largest size. A coupling is the size of eQVzz/h, for the isotope's tabulated quadrupole moment Q (Stone, IAEA, INDC(NDS)-0833, 2021). A site's number counts its element's sites in the structure's order."], "caution": "Some of these results are doubtful; see the notes after them.", "structure": {"cell": {"a": 11.011, "b": 4.602, "c": 10.509, "beta": 110.42}, "sites": [["Ca", "2a", 0, 0, 0], ["Ca", "4i", 0.1086, 0, 0.3953], ["Ca", "4i", 0.2449, 0, 0.8222], ["Zn", "4i", 0.4019, 0, 0.39], ["Zn", "4i", 0.4488, 0, 0.1706]], "relaxed_in": "r²SCAN", "starting_structure": "a calculated one from the Alexandria database"}, "values": {"sites": {"Ca1": {"Vzz_1e21_V_per_m2": 4.16, "asymmetry": 0.15, "isotope": "43Ca", "quadrupole_coupling_size_MHz": 4.11, "highest_NQR_line_MHz": 0.878}, "Ca2": {"Vzz_1e21_V_per_m2": -0.47, "asymmetry": 0.95, "isotope": "43Ca", "quadrupole_coupling_size_MHz": 0.462, "highest_NQR_line_MHz": 0.089}, "Ca3": {"Vzz_1e21_V_per_m2": 0.59, "asymmetry": 0.32, "isotope": "43Ca", "quadrupole_coupling_size_MHz": 0.581, "highest_NQR_line_MHz": 0.123}, "Zn1": {"Vzz_1e21_V_per_m2": -2.15, "asymmetry": 0.41, "Vzz_axis": "at 36° to its shortest bond (to Zn)", "isotope": "67Zn", "quadrupole_coupling_size_MHz": 6.35, "highest_NQR_line_MHz": 1.85}, "Zn2": {"Vzz_1e21_V_per_m2": -1.68, "asymmetry": 0.15, "Vzz_axis": "towards a neighbouring Zn", "isotope": "67Zn", "quadrupole_coupling_size_MHz": 4.96, "highest_NQR_line_MHz": 1.48}}}, "ground_state": {"method": "r²SCAN", "program": "dft", "energy_above_hull_meV_per_atom": 23, "magnetic_order": "none"}, "notes_on_the_results": {"notes": ["At Ca1, Ca2 and Ca3, a coarser mesh of k-points may change the gradient by up to a quarter, or by 0.04 × 10²¹ V/m² where it is small.", "Where the asymmetry is near 1, Vzz's sign and axis say little."]}, "run_times": {"this_property": ["r²SCAN single point with electric field gradients, 2 runs (9 atoms): 18 s (800 k-points) and 29 s (1,620 k-points) on 16 vCPUs (AMD EPYC)."]}}